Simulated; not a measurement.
{"formula": "CsPaUO6", "space_group": "Imma", "property": "refractive index and optical absorption", "method": {"name": "r²SCAN with spin–orbit coupling, by independent particles, with the shift that would give HSE06's gap without the coupling, and without excitons, local fields or phonons", "program": "dft", "known_error": "In our tests it missed 15 measured gaps of compounds of Tl, Pb or Bi by 0.4 eV on average, mostly too low, and eight refractive indices were 4% too high."}, "notes": ["Each transition is smeared by 0.1 eV, which limits how well an onset is placed.", "The remaining notes are on the crystal's structure and ground state.", "Few compounds of Pa have been made, so a missing competing phase is likelier than usual.", "Where empty 5f levels set the gap, that in r²SCAN can be far narrower than a hybrid functional's, and we haven't tested it against measurement.", "With spin–orbit coupling a gap in r²SCAN is usually too narrow, so it needn't be nearer the real one than the gap without."], "values": {"refractive_index_at_long_wavelengths": 1.92, "electronic_permittivity": 3.7, "refractive_index_at_589_nm": 1.97, "refractive_index_at_589_nm_by_polarisation": {"along a": 1.97, "along b": 1.98, "along c": 1.97}, "birefringence_at_long_wavelengths": 0.004, "birefringence_at_589_nm": 0.003, "abbe_number": 24, "onset_of_direct_absorption_at_1_per_μm_eV": 3.63, "onset_above_band_gap_eV": 0.08, "onset_of_direct_absorption_at_10_per_μm_eV": 4.49, "direct_absorption_at_589_nm_per_μm": 0, "efficiency_of_an_ideal_solar_cell_0.5_μm_thick_by_direct_absorption_percent": 0.8}, "structure": {"cell": {"a": 7.961, "b": 8.008, "c": 11.267}, "sites": [["Cs", "4e", 0, 0.25, 0.6259], ["Pa", "4c", 0.25, 0.25, 0.25], ["U", "4a", 0, 0, 0], ["O", "4e", 0, 0.25, 0.319], ["O", "4e", 0, 0.25, 0.9403], ["O", "16j", 0.184, 0.0539, 0.1228]], "relaxed_in": "r²SCAN", "starting_structure": "a calculated one from the Alexandria database"}, "ground_state": {"method": "r²SCAN", "program": "dft", "energy_above_hull_meV_per_atom": 7, "magnetic_order": "none"}, "notes_on_the_results": {"notes": ["Every transition is moved up by 1.60 eV, which without the coupling would make the least direct gap 3.89 eV, as in HSE06. The coupling narrows r²SCAN's least direct gap by 0.34 eV, to 1.95 eV, which the shift makes 3.55 eV. It narrows r²SCAN's band gap by 0.32 eV, and the same change turns the 3.86 eV in HSE06 into 3.54 eV.", "The polarisations' onsets lie close together: their spread, from where one reaches 1 per μm to where all do, is 0.08 eV.", "Up to 11 eV, the mean ε₂, smoothed by 0.1 eV, has a peak of 3.7 at 8.5 eV.", "Without the coupling, by the same functional and shift, absorption would reach 1 per μm at 4.34 eV, which is 0.48 eV above its band gap of 3.86 eV; the index at 589 nm would be 1.98; the Abbe number would be 24.9; a film's efficiency would be 0.0%.", "With an empty 5f shell, the real absorption can begin far under HSE06's gap. UO₃'s begins about 1 eV under it (Wei et al., Chem. Sci. 16, 6744, 2025), and uranyl salts absorb from 2.5 eV (Skrodzki et al., Sci. Rep. 8, 11629, 2018), though our HSE06 gives UO₂F₂ a gap of 5.0 eV. r²SCAN misplaces the f levels of Pa and uranium, so the transitions from or to them are unreliable."]}, "run_times": {"this_property": ["r²SCAN single point (18 atoms, 3×3×3 k-mesh): 17 s on 4 vCPUs (Intel Xeon).", "HSE06 single point with band energies (18 atoms, 3×3×3 k-mesh, bands at 7 k-points): 2.6 min on 16 vCPUs (AMD EPYC).", "r²SCAN+SOC single point with band energies (18 atoms, 3×3×3 k-mesh, with a search for the band edges over many further k-points): 20 s on 16 vCPUs (Intel Xeon).", "r²SCAN+SOC single point with independent-particle optics (18 atoms, 4×4×4 k-mesh, 12×12×12 k-mesh for the optics, 236 empty bands): 55 min on 32 vCPUs (Intel Xeon).", "r²SCAN single point with independent-particle optics (18 atoms, 4×4×4 k-mesh, 12×12×12 k-mesh for the optics, 190 bands): 61 s on 16 vCPUs (AMD EPYC).", "r²SCAN single point with independent-particle optics (18 atoms, 48 k-points, 190 bands, k·p interpolation between the k-points): 4.5 min on 4 vCPUs (Intel Xeon).", "Together these used 31 vCPU-hours."]}}